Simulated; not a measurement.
{"material": "amorphous Hf₇₄Ti₁₂Ta₈Mg₆ oxide", "family": "amorphous high-κ oxides", "design": {"base": "Hf", "second": "Mg", "second_percent": 6, "third": "Ta", "third_percent": 8, "fourth": "Ti", "fourth_percent": 12, "nitrogen": 0}, "nominal_atomic_percent": {"Hf": 24.83, "Mg": 2.01, "O": 66.44, "Ta": 2.68, "Ti": 4.03}, "method": "One cell of this glass, which learned potentials quenched from the melt and DFT then relaxed. One cell's values scatter about the glass's. Springs kept the hot anions from pairing. So fast a quench leaves more disorder than a real glass has, and the composition may really crystallise or unmix. VASP then calculated the cells in r²SCAN+rVV10 at one k-point, without spin. A cell counts as relaxed if no force is over 0.15 eV/Å. A learned potential proposes how the ions follow a strain or a field, and directions in which it slides are pinned. That can leave one cell's modulus a fifth too high. The moduli are Voigt's averages, an upper bound. Neighbours are counted within 1.32 times the cation's usual distance to its three nearest anions, and their means are over the cations. The mean bond length averages each kind of bond's median. The formation energy is from the elements' crystals and molecules, whose runs had their own cutoff and k-meshes, with no correction. The electrons' responses are plain r²SCAN's. The spectrum is of independent electrons on a finer mesh, with the empty bands raised by HSE06's shift. Tauc's line is fitted where α is 30,000 to 200,000 per cm, and no gap is given where it ends well below the cells' lowest transitions. The index is at 633 nm, from ε∞ in a finite field, with that spectrum's dispersion.", "check_against_measurements": {"summary": "Against measurements on dense films and bulk glasses of oxides and oxynitrides, this method's mean error, and its root-mean-square error in a change, were: density 1% low and 5% (45 cases); Young's modulus 18% low and 21% (29 cases); index 1% high and 3% (34 cases); dielectric constant κ 3% low and 37% (76 cases); Tauc gap 13% low and 23% (31 cases, and 1 with no value). Over amorphous materials of all sorts, they were 1% high and 2% for 50 bond lengths, and 1% high and 13% for 53 coordination numbers. No formation energy or thermal conductivity was compared.", "properties": {"density": {"bar": "met", "least_change_taken_as_resolved": "12%"}, "Young's modulus": {"bar": "missed, with an error in a change of 21% (23% among films), against a bar of 11% and 64% for predicting no change", "least_change_taken_as_resolved": "26%"}, "refractive index": {"bar": "missed, with an error in a change of 4.1% among films, against a bar of 3.5% and 19% for predicting no change", "least_change_taken_as_resolved": "7%"}, "dielectric constant κ": {"bar": "missed, with an error in a change of 37% (45% among films), against a bar of 15% and 90% for predicting no change", "least_change_taken_as_resolved": "57%"}, "Tauc gap": {"bar": "missed, with an error in a change of 23%, against a bar of 9% and 39% for predicting no change", "least_change_taken_as_resolved": "26%"}, "mean bond length": {"bar": "missed, with an error in a change of 2.7% among films, against a bar of 2% and 22% for predicting no change", "least_change_taken_as_resolved": "4%"}, "mean coordination number": {"bar": "missed, with an error in a change of 13% (15% among films), against a bar of 10% and 69% for predicting no change", "least_change_taken_as_resolved": "17%"}}}, "atoms_in_the_cell": {"Hf": 25, "Mg": 2, "O": 65, "Ta": 2, "Ti": 4}, "density_g_per_cm3": 8.635, "youngs_modulus_gpa": 133.651, "mean_coordination": 6.242, "mean_bond_length_angstrom": 2.078, "formation_energy_ev_per_atom": -3.585, "static_dielectric_constant": 22.446, "refractive_index": 2.133, "tauc_gap_ev": 4.269, "bulk_modulus_gpa": 121.053, "shear_modulus_gpa": 50.78, "electronic_dielectric_constant": 4.401, "hse06_gap_between_levels_at_gamma_ev": 4.445, "failures": [], "structure_from_the_learned_potential": {"cubic_cell_side_angstrom": 10.61, "positions_angstrom": {"Hf": [[4.971, 4.703, 3.285], [1.613, 2.161, 7.309], [7.268, 6.592, 0.439], [5.496, 2.751, 6.655], [6.949, 2.952, 1.433], [1.896, 9.898, 1.926], [7.651, 0.895, 8.89], [1.733, 4.48, 4.063], [4.491, 0.802, 9.608], [8.747, 2.677, 5.562], [10.295, 6.566, 1.834], [3.072, 5.192, 6.792], [9.611, 4.047, 9.494], [7.992, 5.685, 4.074], [4.946, 8.116, 8.749], [7.546, 8.61, 6.689], [3.562, 9.725, 6.095], [0.29, 6.709, 7.186], [1.073, 1.143, 10.139], [5.655, 1.351, 3.911], [6.788, 10.249, 1.32], [7.359, 5.458, 7.749], [10.394, 2.736, 2.074], [10.54, 10.006, 6.718], [3.123, 2.946, 1.186]], "Mg": [[5.226, 7.041, 5.584], [1.828, 9.026, 8.82]], "O": [[3.474, 8.832, 1.724], [1.345, 5.791, 5.688], [3.671, 9.8, 8.222], [1.008, 9.639, 0.01], [4.961, 3.153, 4.772], [7.058, 7.505, 8.45], [9.578, 8.142, 6.615], [5.507, 8.84, 6.77], [4.27, 6.428, 2.227], [2.098, 0.058, 3.714], [8.385, 2.603, 8.535], [8.883, 3.116, 0.724], [1.532, 8.599, 6.806], [5.422, 10.198, 2.815], [5.77, 1.267, 8.106], [4.314, 6.631, 7.297], [4.931, 2.564, 2.309], [0.211, 4.761, 2.756], [1.192, 2.954, 0.572], [3.477, 3.244, 7.145], [6.488, 1.342, 0.073], [2.691, 1.455, 8.908], [0.045, 0.774, 1.371], [0.401, 2.734, 8.812], [8.287, 5.799, 1.957], [1.592, 2.454, 3.096], [10.343, 10.18, 4.682], [7.035, 3.965, 3.287], [9.442, 5.299, 7.788], [4.55, 0.692, 5.541], [10.281, 1.592, 6.364], [8.409, 10.3, 7.452], [6.421, 8.14, 1.572], [9.109, 7.717, 0.443], [7.699, 9.058, 4.719], [4.507, 2.809, 10.297], [5.402, 6.533, 10.04], [3.085, 7.617, 9.566], [3.132, 4.86, 10.448], [0.517, 0.1, 8.471], [2.885, 0.841, 0.755], [5.569, 4.382, 8.257], [10.601, 5.381, 0.013], [1.661, 5.356, 8.214], [8.512, 10.349, 10.354], [3.067, 4.359, 2.571], [6.041, 6.411, 3.894], [1.595, 6.851, 1.248], [7.262, 1.318, 2.541], [9.246, 4.492, 5.006], [0.558, 7.462, 9.031], [1.511, 3.064, 5.463], [9.795, 2.046, 3.871], [8.549, 9.702, 2.2], [5.933, 4.709, 1.013], [7.164, 3.897, 6.43], [7.037, 1.604, 5.401], [0.192, 8.705, 2.302], [4.104, 8.38, 4.582], [7.82, 5.128, 9.745], [7.307, 6.592, 6.027], [3.664, 5.329, 4.84], [1.869, 0.475, 6.177], [9.459, 7.13, 3.753], [5.56, 9.685, 10.081]], "Ta": [[4.809, 8.06, 2.759], [1.795, 6.309, 10.091]], "Ti": [[9.229, 9.013, 3.781], [9.785, 9.437, 0.717], [4.922, 4.712, 9.995], [0.952, 1.288, 4.516]]}}, "structure_relaxed_by_dft": {"cubic_cell_side_angstrom": 10.549, "positions_angstrom": {"Hf": [[4.941, 4.666, 3.253], [1.618, 2.163, 7.316], [7.216, 6.519, 0.458], [5.476, 2.74, 6.587], [6.871, 2.932, 1.364], [1.87, 9.843, 1.974], [7.661, 0.98, 8.79], [1.696, 4.474, 4.046], [4.483, 0.781, 9.553], [8.711, 2.719, 5.694], [10.197, 6.52, 1.851], [3.049, 5.152, 6.745], [9.539, 4.046, 9.409], [7.927, 5.575, 4.121], [4.915, 8.068, 8.712], [7.482, 8.598, 6.648], [3.539, 9.686, 6.039], [0.266, 6.677, 7.116], [1.053, 1.124, 10.12], [5.684, 1.353, 3.878], [6.767, 10.182, 1.286], [7.258, 5.463, 7.696], [10.272, 2.7, 2.092], [10.499, 9.956, 6.685], [3.089, 2.91, 1.185]], "Mg": [[5.171, 6.981, 5.537], [1.821, 8.963, 8.777]], "O": [[3.451, 8.794, 1.69], [1.35, 5.81, 5.627], [3.647, 9.774, 8.201], [1.002, 9.562, 0.031], [4.891, 3.108, 4.709], [7.029, 7.487, 8.419], [9.512, 8.118, 6.549], [5.441, 8.78, 6.739], [4.203, 6.39, 2.201], [2.136, 0.062, 3.757], [8.324, 2.669, 8.09], [8.824, 2.994, 0.603], [1.547, 8.544, 6.759], [5.416, 10.148, 2.778], [5.769, 1.252, 8.051], [4.353, 6.521, 7.281], [4.917, 2.529, 2.275], [0.16, 4.707, 2.737], [1.15, 2.934, 0.607], [3.484, 3.223, 7.11], [6.488, 1.316, 0.015], [2.687, 1.523, 8.932], [0.079, 0.731, 1.449], [0.324, 2.658, 8.799], [8.237, 5.701, 1.96], [1.551, 2.449, 3.095], [10.316, 10.123, 4.65], [7.007, 3.884, 3.261], [9.33, 5.328, 7.753], [4.591, 0.687, 5.519], [10.29, 1.563, 6.342], [8.383, 10.278, 7.41], [6.393, 8.081, 1.545], [9.033, 7.652, 0.435], [7.624, 9.097, 4.69], [4.558, 2.786, 10.276], [5.374, 6.467, 9.962], [3.063, 7.541, 9.496], [3.087, 4.781, 10.359], [0.582, 0.093, 8.425], [2.864, 0.824, 0.785], [5.583, 4.273, 8.221], [10.498, 5.351, 10.543], [1.594, 5.269, 8.146], [8.553, 10.354, 10.254], [3.037, 4.316, 2.564], [6.012, 6.368, 3.854], [1.575, 6.758, 1.256], [7.265, 1.322, 2.481], [9.294, 4.492, 5.068], [0.543, 7.412, 8.969], [1.523, 3.088, 5.472], [9.727, 2.072, 3.932], [8.502, 9.618, 2.183], [5.859, 4.712, 1.055], [7.017, 4.069, 6.186], [7.028, 1.649, 5.412], [0.194, 8.615, 2.315], [4.075, 8.334, 4.546], [7.71, 5.017, 9.699], [7.268, 6.627, 5.982], [3.662, 5.313, 4.821], [1.905, 0.503, 6.178], [9.337, 7.077, 3.749], [5.536, 9.603, 10.043]], "Ta": [[4.781, 8.009, 2.729], [1.758, 6.242, 10.033]], "Ti": [[9.168, 8.96, 3.786], [9.738, 9.366, 0.709], [4.887, 4.659, 9.927], [0.947, 1.309, 4.53]]}}, "run_times": ["melt and quench on the learned potential PET-MAD-S 1.6 (with VASP's single points, to correct its pressure), 6 runs (98 to 102 atoms): 3,317 to 5,145 s each on 4 vCPUs (Intel Xeon).", "r²SCAN+rVV10 relaxation in VASP, 6 runs (98 to 102 atoms): 522 to 1,777 s each on 16 vCPUs (AMD EPYC, Intel Xeon).", "r²SCAN response to a field in VASP, 4 runs (98 to 102 atoms): 1,626 to 2,177 s each on 16 vCPUs (AMD EPYC).", "r²SCAN+rVV10 force constants in VASP, 4 runs (98 to 102 atoms): 853 to 1,367 s each on 16 vCPUs (AMD EPYC, Intel Xeon).", "r²SCAN+rVV10 elastic constants in VASP, 6 runs (98 to 102 atoms): 1,011 to 2,155 s each on 16 vCPUs (AMD EPYC, Intel Xeon).", "HSE06 levels in VASP, 4 runs (98 to 102 atoms): 178 to 497 s each on 16 vCPUs (AMD EPYC, Intel Xeon).", "r²SCAN optical spectrum in VASP, 4 runs (98 to 102 atoms): 886 to 1,095 s each on 16 vCPUs (AMD EPYC)."]}